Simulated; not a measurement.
{"material": "amorphous ZrO₂", "defect": "S in place of O", "method": "These results are calculated by density functional theory, in the hybrid HSE06 unless a key names another functional. The film is modelled by 6 periodic cells, with no surface, which were chosen from 12 for a low energy and a wide gap. First the learned potential PET-MAD-S 1.6 quenched them from the melt at about 70 K/ps, with springs to keep hot anions from pairing. r²SCAN then aged each by keeping whichever of over 100 local disturbances lowered it, and r²SCAN+rVV10 relaxed it to zero stress. Plain r²SCAN then relaxed its atoms once more. Each site is a random O atom of a cell. The film only relaxes about the defect, and isn't melted or annealed with it, so an impurity that was there during growth may be bonded otherwise. Our plane-wave PAW DFT code relaxed each charge at fixed volume and spin, first in r²SCAN (500 eV) from distorted starts and from the neighbouring charges' structures, and then in HSE06 (450 eV) from the best of those, at Γ. Spin–orbit coupling and zero-point motion are left out. Charged cells have Kumagai and Oba's correction, and vertical levels that of Gake et al., both in our own code, with the film's dielectric constants from perturbation theory in r²SCAN, at Γ in one to three of its cells.", "known_error": "In our tests, mostly on vacancies, H and main-group guests in oxides and nitrides, a site's thermodynamic level in HSE06 moved by 0.05 eV in VASP at the same structures (root mean square), by 0.2 in a cell four times as large, and by 0.2 with 60% more starts, which moved a mean of six sites by 0.1. Most hardly moved, and a few by 1 eV or more. Those starts moved HSE06's vertical levels by 0.4 eV, and formation energies in both HSE06 and r²SCAN by 0.2, apart from two sites in Si₃N₄. Where we compared them, HSE06's gaps of such cells lay from about 1.5 eV under measured ones (SiO₂ and AlN) to about 1 over (Nb₂O₅), so whether a level near an edge is in a real film's gap isn't settled.", "check_against_measurements": "In HSE06, eleven vertical levels in amorphous oxides were 0.9 eV from measured absorption, photoemission and detrapping energies (root mean square), which misses our bar of 0.6, though an absorption also has the attraction that these leave out. The error in a change was 1.2 eV, against 2.1 for predicting none. HSE06's thermodynamic levels in two silicate glasses failed against redox potentials in melts: under 80% of pairs were in order, and changes were worse than predicting none. A melt compensates each charge and these cells don't, and the errors follow the defect's charge, by about 1 eV for each unit.", "definitions": "A level is the Fermi level at which two relaxed charges are equal in energy, whatever barrier lies between them. A vertical level keeps the atoms of its first charge, and has no attraction between electron and hole. Each method's edges are its own highest filled and lowest empty levels of the same cell with nothing added. They can be tail states, and they and the film's own traps can lie on the miscoordinated atoms that a fast quench leaves. U is the level at which a charge gains an electron less that at which it loses one. It is given only at sites where every carrier is on or beside the defect, so its mean needn't be the difference of the mean levels. A carrier counts as spread if under about half of it lies in a sphere of 15 atoms' volume. So small a cell can't hold a shallow, hydrogen-like state. A state with no unpaired electron is spin-restricted. Each method has its own state of each charge, which is the lowest that it found, except that one with a spread carrier has to be 0.7 eV lower to count, and one with a carrier trapped elsewhere 0.5 eV. Charges that weren't tried can be lower, as the film itself can trap further carriers. A bond is any contact within 0.45 Å of the covalent radii's sum that no third atom bridges at over 80°. Formation energies have the Fermi level at the method's own valence edge, and exchange atoms with orthorhombic S₈ and O₂ molecules. They leave out what the glass itself gained, where undoing the defect shows a gain. An atom's spin or share is that in its Voronoi cell.", "charges_tried": ["+2", "+1", "0", "−1"], "site": "3 of 6", "place_angstrom": [0.84, 10.7, 6.16], "bonds_of_the_O_that_was_there_in_r2scan": "Zr at 2.11, Zr at 2.18, Zr at 2.29, Zr at 2.30 Å", "the_host_cells_atoms_by_number_of_bonds_in_r2scan": {"O": {"2": 2, "3": 44, "4": 26}, "Zr": {"5": 1, "6": 14, "7": 17, "8": 4}}, "structure_before_relaxing_made_from_the_r2scan_host": {"lattice_angstrom": [[10.934, -0.122, 0.162], [-0.114, 11.28, 0.072], [0.161, 0.07, 10.862]], "positions_angstrom": {"O1": [3.13, 9.31, 3.2], "O2": [2.6, 5.38, 9.8], "O3": [5.47, 4.79, 5.38], "O4": [10.8, 6.61, 10.31], "O5": [4.55, 7.03, 3.26], "O6": [2.62, 10.76, 8.12], "O7": [4.6, 0.75, 9.43], "O8": [3.43, 4.46, 2.07], "O9": [6.38, 7.21, 7.99], "O10": [10.29, 1.44, 11.53], "O11": [7.09, 6.42, 3.68], "O12": [6.81, 1.28, 4.74], "O13": [9.45, -0.11, 6.65], "O14": [0.7, 9.49, 3.93], "O15": [7.52, 9.7, 7.96], "O16": [8.4, 7.69, 9.93], "O17": [2.09, 2.19, 8.44], "O18": [2.09, 0.56, 2.9], "O19": [9.95, 2.79, 7.47], "O20": [8.09, 10.7, 4.19], "O21": [4.83, 9.09, 8.9], "O22": [7.8, 10.85, 10.19], "O23": [1.36, 7.56, 6.01], "O24": [4.35, 2.72, 0.36], "O25": [3.5, 4.63, 7.32], "O26": [9.49, 7.07, 3.08], "O27": [10.01, 9.75, 10.71], "O28": [7.24, 2.45, 10.12], "O29": [2.85, 8.97, 0.73], "O30": [9.56, 6.37, 6.43], "O31": [8.59, 5.69, 1.14], "O32": [11.3, 3.45, 9.98], "O33": [6.01, 9.33, 2.89], "O34": [0.92, 5.54, 1.14], "O35": [10.4, 11.09, 2.65], "O36": [4.42, 11.37, 4.52], "O37": [10.81, 5.21, 4.39], "O38": [1.76, 3.09, 3.58], "O39": [4.76, 0.81, 1.92], "O40": [8.69, 3.93, 5.16], "O41": [4.44, 7.04, 6.27], "O42": [-0.87, 3.77, 2.12], "O43": [10.79, 1.36, 4.8], "O44": [3.03, 5.32, 4.55], "O45": [4.48, 3.01, 3.83], "O46": [6.97, 3.86, 3.37], "O47": [7.43, 1.69, 7.17], "O48": [7.08, 4.29, 7.31], "O49": [3.61, 6.7, 0.73], "O50": [1.58, 7.08, 3.39], "O51": [0.49, 8.33, 1.2], "O52": [8.52, -2.15, 1.88], "O53": [2.6, 1.38, 5.91], "O54": [9.32, 8.7, 5.12], "O55": [7.27, 0.68, 1.59], "O56": [3.28, 9.25, 5.98], "O57": [-0.09, 0.63, 8.6], "O58": [2.0, -0.06, 10.96], "O59": [5.85, 5.12, 1.22], "O60": [8.75, 4.98, 9.45], "O61": [4.89, 2.57, 6.55], "O62": [2.16, 8.43, 9.18], "O63": [5.61, 5.13, 9.49], "O64": [1.75, 2.48, 11.95], "O65": [5.15, 10.12, 0.27], "O66": [11.18, 5.35, 8.0], "O67": [6.61, 9.12, 5.47], "O68": [5.36, 10.92, 7.0], "O69": [6.27, 7.72, 11.27], "O70": [10.48, 8.63, 8.12], "O71": [1.26, 3.57, 6.27], "Zr72": [6.75, 3.14, 5.47], "Zr73": [9.7, 6.71, 8.46], "Zr74": [10.09, 10.6, 4.74], "Zr75": [8.11, 3.04, 8.47], "Zr76": [9.52, 7.8, 0.93], "Zr77": [0.22, 1.96, 2.57], "Zr78": [1.01, 1.56, 10.16], "Zr79": [1.61, 5.07, 3.0], "Zr80": [6.15, 0.06, 3.25], "Zr81": [8.96, -0.27, 1.03], "Zr82": [0.53, 1.47, 6.7], "Zr83": [10.26, 4.59, 0.39], "Zr84": [1.49, 9.95, 1.99], "Zr85": [1.77, 4.26, 8.33], "Zr86": [3.31, 3.48, 5.48], "Zr87": [4.24, 4.82, 10.97], "Zr88": [5.41, 5.53, 7.36], "Zr89": [6.99, 5.89, -0.26], "Zr90": [7.69, 8.39, 3.82], "Zr91": [8.64, 5.02, 3.35], "Zr92": [4.13, 0.97, 7.46], "Zr93": [3.44, 10.21, 9.93], "Zr94": [5.26, 5.06, 3.3], "Zr95": [5.36, 8.72, 6.94], "Zr96": [4.59, 8.38, 1.72], "Zr97": [3.38, 2.28, 2.22], "Zr98": [1.96, 7.23, 10.82], "Zr99": [10.34, 4.45, 6.24], "Zr100": [7.32, 11.15, 6.26], "Zr101": [2.62, 10.86, 4.73], "Zr102": [10.79, 7.36, 4.73], "Zr103": [9.37, 10.25, 8.75], "Zr104": [3.12, 7.51, 4.69], "Zr105": [1.57, 9.12, 7.35], "Zr106": [6.62, 9.15, 9.83], "Zr107": [5.93, 1.19, 10.98], "S108": [0.84, 10.7, 6.16]}}, "gap_in_hse06_ev": 5.15, "gap_in_r2scan_ev": 3.99, "levels": [{"charges": "+2/+1", "above_valence_edge_in_hse06_ev": 3.22, "below_conduction_edge_in_hse06_ev": 1.92, "above_valence_edge_in_r2scan_ev": 2.41}, {"charges": "+1/0", "above_valence_edge_in_hse06_ev": 1.67, "below_conduction_edge_in_hse06_ev": 3.48, "above_valence_edge_in_r2scan_ev": 0.8}, {"charges": "0/−1", "above_valence_edge_in_hse06_ev": 4.67, "below_conduction_edge_in_hse06_ev": 0.47, "above_valence_edge_in_r2scan_ev": 3.84, "notes_on_hse06": ["Here the spin changes on the atoms beside the S, and hardly on the S itself."]}, {"charges": "+2/0", "above_valence_edge_in_hse06_ev": 2.45, "below_conduction_edge_in_hse06_ev": 2.7, "above_valence_edge_in_r2scan_ev": 1.61}], "vertical_levels": [{"from_charge": "+2", "to_charge": "+1", "above_valence_edge_in_hse06_ev": 4.74, "below_conduction_edge_in_hse06_ev": 0.4}, {"from_charge": "+1", "to_charge": "+2", "above_valence_edge_in_hse06_ev": 0.73, "below_conduction_edge_in_hse06_ev": 4.41}, {"from_charge": "+1", "to_charge": "0", "above_valence_edge_in_hse06_ev": 3.42, "below_conduction_edge_in_hse06_ev": 1.72}, {"from_charge": "0", "to_charge": "+1", "above_valence_edge_in_hse06_ev": 0.14, "below_conduction_edge_in_hse06_ev": 5.01}, {"from_charge": "−1", "to_charge": "0", "above_valence_edge_in_hse06_ev": 3.85, "below_conduction_edge_in_hse06_ev": 1.29}], "u_by_charge_in_hse06_ev": {"+1": -1.55, "0": 3.0}, "states_in_hse06": [{"charge": "+2", "unpaired_electrons": 0, "carriers": "on or beside the defect", "lowest_of_the_charges_tried_at_fermi_levels": "below 2.45 eV", "formation_energy_in_r2scan_ev": 1.55, "correction_included_in_hse06_ev": 0.51, "bonds_of_the_added_S": "O at 1.64, Zr at 2.73, Zr at 2.76, Zr at 2.82, Zr at 3.20 Å", "new_bonds_between_anions": ["O6–S108 at 1.64 Å"], "unpaired_electrons_tried_in_either_method": [0, 2], "starts": {"HSE06": 1, "r²SCAN": 18}, "largest_force_ev_per_angstrom": 0.012, "relaxed_positions_of_atoms_that_moved_over_0.15_angstrom": {"O1": [3.16, 9.55, 2.98], "O4": [10.83, 6.61, 10.58], "O5": [4.62, 7.06, 3.4], "O6": [2.67, 10.7, 7.92], "O9": [6.48, 7.05, 7.63], "O10": [10.24, 1.54, 11.65], "O11": [7.24, 6.46, 3.66], "O13": [9.52, -0.4, 6.58], "O14": [0.85, 9.7, 3.97], "O15": [7.64, 9.33, 8.15], "O16": [8.24, 7.67, 10.18], "O17": [1.86, 2.16, 8.42], "O19": [9.97, 3.05, 7.48], "O23": [1.24, 7.6, 5.66], "O25": [3.51, 4.33, 7.39], "O26": [9.61, 6.81, 2.56], "O27": [10.14, 9.86, 10.71], "O30": [9.33, 6.32, 6.58], "O31": [8.46, 5.02, 1.12], "O34": [1.16, 5.46, 1.18], "O37": [10.84, 5.49, 4.39], "O41": [4.17, 6.93, 6.62], "O42": [-0.53, 3.85, 2.35], "O43": [10.89, 1.19, 4.89], "O47": [7.62, 1.62, 7.2], "O48": [6.96, 4.16, 7.29], "O50": [1.92, 7.01, 3.19], "O51": [0.49, 8.45, 1.53], "O54": [9.43, 8.56, 4.68], "O56": [3.65, 9.16, 5.64], "O57": [-0.43, 0.92, 8.68], "O58": [2.02, -0.01, 10.79], "O60": [8.39, 5.23, 9.21], "O61": [4.98, 2.48, 6.45], "O62": [2.09, 8.29, 9.15], "O63": [5.56, 5.26, 9.56], "O66": [11.53, 5.62, 7.83], "O67": [6.73, 9.05, 5.56], "O68": [5.49, 10.84, 7.02], "O69": [6.17, 7.74, 11.4], "O70": [10.09, 8.38, 8.25], "Zr73": [8.43, 7.07, 8.1], "Zr76": [9.59, 7.97, 0.78], "Zr82": [0.44, 1.67, 6.79], "Zr83": [10.39, 4.65, 0.55], "Zr84": [1.56, 10.17, 1.86], "Zr88": [5.28, 5.36, 7.41], "Zr89": [6.97, 5.8, -0.06], "Zr92": [4.24, 0.94, 7.33], "Zr99": [10.34, 4.68, 6.22], "Zr102": [11.03, 7.56, 3.88], "Zr104": [3.15, 7.31, 4.84], "Zr105": [0.9, 7.73, 7.63], "Zr106": [6.59, 9.19, 10.02], "S108": [1.29, 10.38, 7.1]}}, {"charge": "+1", "unpaired_electrons": 1, "carriers": "on or beside the defect", "formation_energy_in_r2scan_ev": 3.96, "correction_included_in_hse06_ev": 0.18, "bonds_of_the_added_S": "Zr at 2.69, Zr at 2.70, Zr at 2.72, Zr at 2.97, Zr at 3.14 Å", "atoms_with_most_spin": [{"atom": "S108", "spin": 0.54}, {"atom": "O6", "spin": 0.26, "from_the_added_atom_angstrom": 2.2, "bonds": "Zr at 2.01, Zr at 2.05 Å"}], "unpaired_electrons_tried_in_either_method": [1], "starts": {"HSE06": 2, "r²SCAN": 19}, "largest_force_ev_per_angstrom": 0.019, "relaxed_positions_of_atoms_that_moved_over_0.15_angstrom": {"O1": [3.2, 9.57, 2.94], "O4": [10.84, 6.58, 10.59], "O5": [4.65, 7.04, 3.39], "O6": [2.87, 10.62, 7.91], "O9": [6.49, 7.04, 7.55], "O11": [7.33, 6.51, 3.69], "O13": [9.35, -0.39, 6.61], "O14": [0.87, 9.68, 3.89], "O15": [7.65, 9.23, 8.22], "O16": [8.25, 7.62, 10.22], "O17": [1.9, 2.16, 8.42], "O19": [10.01, 3.07, 7.5], "O21": [4.93, 8.92, 8.94], "O23": [1.26, 7.58, 5.61], "O25": [3.52, 4.29, 7.4], "O26": [9.7, 6.75, 2.49], "O27": [10.15, 9.87, 10.72], "O29": [2.82, 8.95, 0.58], "O30": [9.39, 6.36, 6.62], "O31": [8.46, 4.96, 1.13], "O34": [1.19, 5.44, 1.16], "O37": [10.85, 5.49, 4.39], "O41": [4.13, 6.94, 6.66], "O42": [-0.5, 3.84, 2.36], "O43": [10.85, 1.22, 4.91], "O44": [3.01, 5.19, 4.61], "O47": [7.61, 1.73, 7.09], "O48": [6.95, 4.2, 7.3], "O50": [1.95, 6.99, 3.16], "O51": [0.53, 8.44, 1.5], "O54": [9.47, 8.54, 4.67], "O56": [3.69, 9.12, 5.58], "O57": [-0.38, 0.9, 8.65], "O58": [2.04, -0.01, 10.78], "O59": [5.75, 5.05, 1.33], "O60": [8.39, 5.22, 9.22], "O61": [4.98, 2.44, 6.41], "O62": [2.06, 8.24, 9.12], "O63": [5.58, 5.29, 9.56], "O66": [11.58, 5.65, 7.82], "O67": [6.72, 9.09, 5.58], "O68": [5.53, 10.85, 7.1], "O69": [6.19, 7.72, 11.44], "O70": [10.09, 8.37, 8.34], "Zr73": [8.42, 7.08, 8.11], "Zr76": [9.62, 7.97, 0.76], "Zr79": [1.56, 4.93, 3.05], "Zr82": [0.49, 1.68, 6.79], "Zr83": [10.4, 4.65, 0.57], "Zr84": [1.6, 10.16, 1.84], "Zr86": [3.31, 3.32, 5.46], "Zr88": [5.27, 5.38, 7.41], "Zr89": [6.99, 5.78, -0.03], "Zr90": [7.56, 8.49, 3.82], "Zr93": [3.46, 10.15, 9.77], "Zr99": [10.37, 4.7, 6.23], "Zr101": [2.73, 10.73, 4.7], "Zr102": [11.06, 7.56, 3.83], "Zr104": [3.17, 7.27, 4.84], "Zr105": [0.89, 7.77, 7.58], "Zr106": [6.62, 9.17, 10.07], "S108": [1.03, 10.35, 6.79]}}, {"charge": "0", "unpaired_electrons": 0, "lowest_of_the_charges_tried_at_fermi_levels": "above 2.45 eV and below 4.67 eV", "formation_energy_in_r2scan_ev": 4.76, "bonds_of_the_added_S": "Zr at 2.52, Zr at 2.57, Zr at 2.58, Zr at 2.64, Zr at 2.69 Å", "other_minima": [{"uncorrected_energy_over_this_in_hse06_ev": 0.21, "unpaired_electrons": 0}], "unpaired_electrons_tried_in_either_method": [0], "starts": {"HSE06": 2, "r²SCAN": 12}, "largest_force_ev_per_angstrom": 0.019, "relaxed_positions_of_atoms_that_moved_over_0.15_angstrom": {"O6": [2.94, 10.39, 8.03], "O9": [6.43, 7.17, 7.38], "O13": [9.44, 0.03, 6.52], "O14": [0.54, 9.43, 3.7], "O15": [7.85, 9.74, 8.09], "O16": [8.36, 7.51, 9.89], "O21": [5.18, 9.02, 8.96], "O22": [7.42, 11.17, 10.34], "O23": [1.37, 7.43, 5.83], "O27": [9.58, 9.75, 10.44], "O28": [7.11, 2.61, 10.13], "O35": [10.35, 11.17, 2.54], "O41": [3.89, 7.19, 6.83], "O51": [0.4, 8.45, 1.02], "O55": [7.33, 0.84, 1.68], "O56": [3.44, 9.2, 5.74], "O58": [2.01, -0.16, 10.82], "O62": [2.45, 8.21, 9.29], "O63": [5.62, 5.36, 9.49], "O69": [6.42, 7.74, 11.38], "O70": [10.83, 8.34, 8.28], "Zr74": [10.0, 10.63, 4.55], "Zr81": [8.88, -0.17, 0.91], "Zr82": [0.44, 1.6, 6.63], "Zr93": [3.57, 10.07, 9.95], "Zr101": [2.76, 10.86, 4.64], "Zr103": [9.8, 10.12, 8.37], "Zr105": [2.09, 8.53, 7.37], "Zr106": [6.9, 9.26, 9.94], "S108": [0.76, 10.38, 6.3]}}, {"charge": "−1", "unpaired_electrons": 1, "carriers": "on or beside the defect", "lowest_of_the_charges_tried_at_fermi_levels": "above 4.67 eV", "formation_energy_in_r2scan_ev": 8.6, "correction_included_in_hse06_ev": -0.05, "bonds_of_the_added_S": "Zr at 2.43, Zr at 2.51, Zr at 2.55, Zr at 2.65, Zr at 2.72 Å", "atoms_with_most_spin": [{"atom": "Zr82", "spin": 0.57, "from_the_added_atom_angstrom": 2.5, "bonds": "O at 2.19, O at 2.19, O at 2.26, O at 2.31, O at 2.31, S at 2.51, O at 2.56, O at 2.58 Å"}], "other_minima": [{"uncorrected_energy_over_this_in_hse06_ev": -0.24, "unpaired_electrons": 1, "carriers": "some trapped elsewhere in the film"}], "unpaired_electrons_tried_in_either_method": [1], "starts": {"HSE06": 2, "r²SCAN": 10}, "largest_force_ev_per_angstrom": 0.031, "relaxed_positions_of_atoms_that_moved_over_0.15_angstrom": {"O6": [2.79, 10.52, 8.1], "O9": [6.47, 7.18, 7.71], "O13": [9.35, 0.02, 6.48], "O14": [0.56, 9.45, 3.74], "O15": [7.77, 9.76, 8.08], "O19": [9.91, 2.98, 7.51], "O21": [5.06, 9.06, 8.95], "O22": [7.41, 11.13, 10.33], "O23": [1.4, 7.45, 5.89], "O27": [9.63, 9.78, 10.43], "O28": [7.14, 2.58, 10.14], "O35": [10.37, 11.11, 2.48], "O41": [4.27, 7.04, 6.42], "O43": [10.68, 1.37, 4.58], "O51": [0.39, 8.44, 1.03], "O55": [7.33, 0.83, 1.66], "O57": [-0.19, 0.78, 8.58], "O62": [2.41, 8.22, 9.25], "O70": [10.74, 8.4, 8.24], "Zr74": [9.98, 10.66, 4.53], "Zr81": [8.89, -0.19, 0.87], "Zr82": [0.47, 1.68, 6.61], "Zr101": [2.77, 10.85, 4.66], "Zr103": [9.72, 10.19, 8.36], "Zr105": [1.89, 8.71, 7.41], "Zr106": [6.81, 9.25, 9.91], "S108": [0.71, 10.51, 6.28]}}]}